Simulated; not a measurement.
{"formula": "KMn2O(HPO4)(PO4)", "space_group": "P2_1/m", "property": "orbital make-up of the electronic states", "method": {"name": "r²SCAN+U (U = 1.7 eV on Mn), with Löwdin's projections of the states", "program": "our DFT code", "known_error": "In our tests on eleven compounds of Cr to Ni, VASP's U, which acts on other orbitals than our DFT code's, gave the d states 1 to 9 points more of the valence edge, in one made the lowest empty state another band's, and moved the d states' centre up by up to 0.4 eV and the anion's p down by up to 0.6 in the five where those were compared, while another choice of orbitals often changes a share by 10 to 60% of itself."}, "notes": ["Our DFT code projects the states on free atoms' orbitals, made orthogonal by Löwdin's method, and our own script averages over energy, so counts and shares are approximate.", "A shell's centre is the mean energy of the middle 80% of its filled states, over all its element's atoms, and its marks are the means around their 10% and 90% points. Its count includes its share of the bonds, so a formally empty shell has one too.", "What a shell has below the lowest energy that is counted, as in the 2s bands of N, O and F, is left out, so its count can be short.", "Energies are from the valence-band top, and states are counted down to −12 eV, or −17 for K 3p. A shell may have gaps between its marks, so its centre is a mean and needn't be a level. Weight in a distant band can pull a mark far out, and the centre too.", "The U lowers the filled states of the shell that it acts on and raises the empty ones, so these figures depend on its size.", "The shares of the highest filled and the lowest empty state are means over any states that are degenerate with them. Those within 0.3 eV can differ, since a flatter band nearby can outweigh that state.", "The rest of the states lies in shells that aren't named, such as most elements' outer s, or in no orbital, as between the atoms. Most metals' empty p shells aren't projected on, so their neighbours' counts and shares take in part of that weight.", "The remaining notes are on the crystal's structure and ground state.", "In our tests on oxides, the gap in r²SCAN with a U missed measured ones by 0.5 eV on average, and was about as often too wide as too narrow.", "r²SCAN+U can choose the wrong magnetic order, or give one to a crystal that really has none."], "caution": "The crystal's structure or ground state is in some doubt; see the notes after the results.", "values": {"filled_shells": {"K 3p": {"electrons_per_atom": 6.0, "centre_eV": -11.76, "lower_mark_eV": -11.8, "upper_mark_eV": -11.7}, "Mn 3d": {"electrons_per_atom": 4.9, "centre_eV": -3.78, "lower_mark_eV": -6.3, "upper_mark_eV": -1.3}, "H 1s": {"electrons_per_atom": 0.3, "centre_eV": -8.85, "lower_mark_eV": -10.0, "upper_mark_eV": -4.7}, "P 3p": {"electrons_per_atom": 1.1, "centre_eV": -6.07, "lower_mark_eV": -8.1, "upper_mark_eV": -3.3}, "O 2p": {"electrons_per_atom": 5.1, "centre_eV": -3.8, "lower_mark_eV": -7.4, "upper_mark_eV": -1.5}}, "shares_within_0.3_eV_of_the_valence_band_top_percent": {"O 2p": 62, "Mn 3d": 34, "the rest": 3}, "shares_within_0.3_eV_of_the_conduction_band_bottom_percent": {"Mn 3d": 60, "O 2p": 29, "P 3p": 1, "the rest": 10}, "shares_of_the_highest_filled_state_percent": {"O 2p": 64, "Mn 3d": 33, "the rest": 3}, "shares_of_the_lowest_empty_state_percent": {"Mn 3d": 62, "O 2p": 27, "P 3p": 1, "the rest": 10}, "other_spins_edge_below_the_valence_band_top_eV": 1.07, "other_spins_edge_above_the_conduction_band_bottom_eV": 2.43, "top_and_bottom_have_opposite_spins": false}, "structure": {"cell": {"a": 6.253, "b": 6.911, "c": 8.85, "beta": 107.56}, "sites": [["K", "2e", 0.4472, 0.25, 0.8287], ["Mn", "2a", 0, 0, 0], ["Mn", "2e", 0.9627, 0.25, 0.2871], ["H", "2e", 0.5799, 0.25, 0.4941], ["P", "2e", 0.3895, 0.25, 0.1904], ["P", "2e", 0.9324, 0.25, 0.6543], ["O", "2e", 0.0196, 0.25, 0.5114], ["O", "2e", 0.2877, 0.25, 0.3285], ["O", "2e", 0.6433, 0.25, 0.2629], ["O", "2e", 0.6672, 0.25, 0.6059], ["O", "2e", 0.9179, 0.25, 0.0624], ["O", "4f", 0.0165, 0.0709, 0.7566], ["O", "4f", 0.3153, 0.0685, 0.0852]], "relaxed_in": "r²SCAN+U (U = 1.7 eV on Mn)", "starting_structure": "a measured one from the Crystallography Open Database"}, "ground_state": {"method": "r²SCAN+U", "program": "our DFT code", "energy_above_hull_meV_per_atom": 0, "magnetic_order": "ferromagnetic"}, "notes_on_the_results": {"notes": ["The highest energy at which K 3p holds most of the states is −11.70 eV, and the next band begins 1.60 eV above that.", "The remaining notes are on the crystal's structure and ground state.", "The electrons with a U may settle in several states, and this is the lowest that a search found in this cell."]}, "run_times": {"this_property": ["Our DFT code, r²SCAN+U single point with density of states (30 atoms, 100 k-points, 560-point k-mesh for the density of states, spin-polarised): 2.1 min on 16 vCPUs (AMD EPYC)."]}}